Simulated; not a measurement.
{"defect": "interstitial O", "place": "2.7 Å into the amorphous Al₂O₃ from interface 1, amorphous Al₂O₃ under amorphous SiO₂", "stack": "amorphous Al₂O₃ on amorphous SiO₂", "series": ["interstitial O in a stack of amorphous Al₂O₃ on amorphous SiO₂, by its depth at interface 1, amorphous Al₂O₃ under amorphous SiO₂"], "model": "The clean cell has 235 atoms and is 11.0 × 11.0 Å in the plane. It repeats 11 Å of amorphous Al₂O₃ and 13 Å of amorphous SiO₂, with no vacuum. The periodic stack has 11 Å of amorphous Al₂O₃ and 13 Å of amorphous SiO₂, with two abrupt interfaces and no hydrogen. Both glasses were melted and quenched together, with walls to keep their cations from mixing, on the learned potential NEP89, and then annealed on the learned potential PET-MAD, while a restraint kept the layers from polarising along the normal. This one was chosen from 8 that r²SCAN relaxed, by their energies, gaps, built-in fields and odd coordinations. r²SCAN aged it by keeping whichever of 140 local disturbances lowered it, and relaxed its atoms and its period at a fixed area. It is one model of many possible local structures.", "method": "Plane-wave PAW DFT in our DFT code, with waves that fade out about a cutoff of 510 eV and end at 561, the one k-point (¼, ¼, ¼) and 0.01 eV of Gaussian smearing. The meta-GGA r²SCAN and the screened hybrid HSE06 each relaxed all the atoms, at a fixed lattice. The learned potential PET-MAD, which knows no charge, relaxed 80 starts near this site and proposed 32 forms. Rough neutral single points, and then the relaxed states' orbitals, suggested which charges could be stable with the Fermi level between about -0.3 and 5.7 eV on HSE06's scale below. No charge past ±4 was tried, nor past ±2 in a cell that differs from the clean one only by an O atom or an added H. r²SCAN relaxed the likeliest forms, and some that were built by rule, with the charge +1, 0, −1 or −2. In each charge that it held, it also relaxed any new form among the lowest two that another learned potential found from those forms and 32 or more distortions. That search had two rounds, whose starts and forms are counted together, repeats included. The second had more and other distortions, and handed up to twice as many forms to r²SCAN. HSE06 relaxed the lowest of them and further starts, with the charge +1, 0, −1 or −2. Each charge's lowest state was then solved again, in every functional, with a free spin and a search for lower electronic states. A charge counts only if it stays at the defect. Its periodic images are removed by this study's own solution of Komsa and Pasquarello's model, with a Gaussian charge and a fitted dipole between layers of calculated permittivity, lined up at the far atoms. As a check, HSE06 relaxed each state again in a cell of twice the area, without that search. A layer's band edges are calculated apart, in the same functional on a k-mesh, and lined up by the potential at its inner atoms. They are the bulk material's, and lack a thin layer's confinement, though a monolayer's are those of the lone sheet. A crystal's have r²SCAN's shift from spin–orbit coupling, which nothing else has, and a glass's lie in the tails of its bands. No energy has vibrations or temperature.", "known_errors": "Against 10 measured levels of dangling bonds at Si and SiC under SiO₂, HSE06 was 0.58 eV off on average (28% of the gap). That failed our check, as it did no better between like cases than predicting no change. On Si its +1/0 levels were on average 0.31 eV too low (28%), and its 0/−1 levels 0.13 eV too high (12%). On SiC those of a C adatom over a second-layer C, which may not be the measured centre, were 2.01 eV too high (62%). Against 46 measured levels of main-group defects in bulk crystals, placed in the middle of such stacks' channels, HSE06 gave a value for 43, and was 0.13 eV off on average (7% of the gap). That missed our marks, but beat predicting no change between like cases. Against 24 measured levels of transition metals placed likewise, HSE06 was 0.18 eV off on average (13% of the gap). That passed our check. Against 9 measured levels in insulators, which are less surely assigned, HSE06 gave a value for 7, and was 0.54 eV off on average (8% of the insulator's calculated gap), mostly too low. That missed our marks, but beat predicting no change between like cases. Against 36 measured valence offsets at insulators, HSE06 was 0.73 eV off on average (36% of their size), mostly too low. That missed our marks, but beat predicting no change between like cases. HSE06's isotropic hyperfine couplings were a median of 22% from 9 measured ones. That missed our marks, but beat predicting no change between like cases. A 4×4 k-mesh moved r²SCAN's formation energies of seven defects by up to 0.03 eV (about 1%) in a stack on Si that is 12 Å wide, and a Si vacancy's by 0.18 eV (about 5%) in one of 11 Å. The search for forms had one round unless the method says two, and it can miss a lower one, above all in a glass. After one round, a harder search put some charge over 0.1 eV lower in r²SCAN in 18 of 70 random defects, by 0.55 eV on average (19% of those formation energies) and up to 1.3. After two, a third round did so in 8 of 50 others, by 0.47 eV on average (23% of those formation energies) and up to 1.0. A state with fewer than two unpaired electrons had our DFT code's light search for lower electronic states, and its standard one lowered none of 180 such states. In 139 defects, VASP's r²SCAN levels on the same structures differed by 0.02 eV on average (0.8% of the first layer's HSE06 gap).", "notes": ["In HSE06's charge 0 the added atom has displaced one of the stack's own, which leaves O62 as the interstitial. ", "In HSE06's charge −2 the atoms that have moved or rebonded reach nearly or right across the cell, so that form may need its own periodic images. ", "In charge −1 it lies 0.3 Å into the amorphous Al₂O₃ from interface 1, amorphous Al₂O₃ under amorphous SiO₂."], "conventions": "Edges, levels and orbitals count from each functional's own valence edge of amorphous Al₂O₃, where that layer comes nearest to the defect. A formation energy has the Fermi level there, and exchanges atoms with O₂ molecules. Atoms keep their numbers in the clean stack. The near atoms' places count from the defect's centre, with z across the layers. Each is at its periodic image nearest that, so a bond may cross the cell's edge. An IAO charge is an atom's charge in our DFT code's intrinsic atomic orbitals. A distortion includes any shift of whole layers against each other, which so small a cell can exaggerate.", "band_edges_eV": {"HSE06": {"amorphous Al₂O₃": {"valence": 0.0, "conduction": 5.44}, "amorphous SiO₂": {"valence": -0.52, "conduction": 6.95}}, "HISS": {"amorphous Al₂O₃": {"valence": 0.0, "conduction": 6.51}, "amorphous SiO₂": {"valence": -0.51, "conduction": 8.03}}, "TASK": {"amorphous Al₂O₃": {"valence": 0.0, "conduction": 6.12}, "amorphous SiO₂": {"valence": -0.52, "conduction": 7.97}}, "r²SCAN": {"amorphous Al₂O₃": {"valence": 0.0, "conduction": 4.37}, "amorphous SiO₂": {"valence": -0.51, "conduction": 5.85}}}, "lowest held charges as the Fermi level rises through the gap of amorphous Al₂O₃": {"HSE06": ["0", "−2"], "HISS": ["0", "−2"], "TASK": ["0", "−2"], "r²SCAN": ["0", "−2"]}, "charge_transition_levels": [{"charges": "0/−1", "eV": {"HSE06": 2.01, "HISS": 2.67, "TASK": 0.89, "r²SCAN": 0.92}, "against amorphous Al₂O₃": {"in the gap": ["HSE06", "HISS", "TASK", "r²SCAN"]}, "in_HSE06": {"both_charges_can_be_the_lowest": false, "mass_weighted_distortion_angstrom_root_u": 15.8, "note": "The two charges differ in their bonds, so the distortion and any relaxation energy include that rebonding, which may have a barrier.", "from the edges of amorphous Al₂O₃, eV": {"over_valence": 2.01, "under_conduction": 3.43}, "from the edges of amorphous SiO₂, eV": {"over_valence": 2.53, "under_conduction": 4.94}, "eV in a cell of twice the area": 2.12}}, {"charges": "0/−2", "eV": {"HSE06": 1.25, "HISS": 1.85, "TASK": 0.27, "r²SCAN": 0.32}, "against amorphous Al₂O₃": {"in the gap": ["HSE06", "HISS", "TASK", "r²SCAN"]}, "in_HSE06": {"both_charges_can_be_the_lowest": true, "mass_weighted_distortion_angstrom_root_u": 24.3, "note": "The two charges differ in their bonds, so the distortion and any relaxation energy include that rebonding, which may have a barrier.", "from the edges of amorphous Al₂O₃, eV": {"over_valence": 1.25, "under_conduction": 4.19}, "from the edges of amorphous SiO₂, eV": {"over_valence": 1.77, "under_conduction": 5.7}}}, {"charges": "−1/−2", "eV": {"HSE06": 0.49, "HISS": 1.03, "TASK": -0.35, "r²SCAN": -0.29}, "against amorphous Al₂O₃": {"in the gap": ["HSE06", "HISS"], "under the valence edge": ["TASK", "r²SCAN"]}, "in_HSE06": {"both_charges_can_be_the_lowest": false, "mass_weighted_distortion_angstrom_root_u": 25.0, "note": "The two charges differ in their bonds, so the distortion and any relaxation energy include that rebonding, which may have a barrier.", "from the edges of amorphous Al₂O₃, eV": {"over_valence": 0.49, "under_conduction": 4.95}, "from the edges of amorphous SiO₂, eV": {"over_valence": 1.01, "under_conduction": 6.46}, "at the fixed atoms of charge −1": {"vertical_level_eV": 4.47, "relaxation_energy_eV": 3.98}}}], "U = E(q+1) + E(q−1) − 2E(q), in eV, by q": {"−1": {"HSE06": -1.52, "HISS": -1.64, "TASK": -1.24, "r²SCAN": -1.21}}, "charge_states": [{"charge": "0", "formation_energy_eV": {"HSE06": 1.36, "HISS": 1.35, "r²SCAN": 1.21}, "in_HSE06": {"net_spin_moment_mu_B": 0, "atoms": [{"atom": "O236", "bonds_angstrom": {"Si156": 1.632, "Al2": 1.731}, "bond_angles_degrees": [128.7], "iao_charge": -0.91}, {"atom": "Al2", "bonds_angstrom": {"O236": 1.731, "O112": 1.749, "O194": 1.754, "O54": 1.825}, "bond_angles_degrees": [93.6, 107.1, 108.4, 111.4, 117.6, 118.7], "iao_charge": 1.39, "iao_charge_in_the_clean_stack": 1.37}, {"atom": "O62", "bonds_angstrom": {"O54": 1.459, "Al34": 1.846}, "bond_angles_degrees": [96.4], "iao_charge": -0.42, "iao_charge_in_the_clean_stack": -0.9}, {"atom": "O54", "bonds_angstrom": {"O62": 1.459, "Al52": 1.813, "Al2": 1.825}, "bond_angles_degrees": [82.9, 125.8, 149.8], "iao_charge": -0.46, "iao_charge_in_the_clean_stack": -0.92}, {"atom": "Si156", "bonds_angstrom": {"O55": 1.591, "O124": 1.603, "O166": 1.617, "O236": 1.632}, "bond_angles_degrees": [105.3, 105.8, 106.8, 111.2, 112.7, 114.5], "iao_charge": 1.82, "iao_charge_in_the_clean_stack": 1.82}], "new_bonds_angstrom": {"Al2–O236": 1.73, "Al52–O54": 1.81, "O54–O62": 1.46, "Si156–O236": 1.63}, "broken_bonds_angstrom": {"Al2–O62": 2.93, "O54–Si156": 3.69}, "largest_move_of_a_host_atom_angstrom": {"within 5 Å": 2.87, "beyond": 0.57}, "included_correction_for_periodic_images_eV": 0.0, "near_atoms_angstrom": {"O236": [0.0, 0.0, 0.0], "Si156": [-0.7, 0.13, 1.47], "Al2": [-0.76, -0.04, -1.56], "Al22": [2.56, -0.21, 0.33], "O166": [-2.27, -0.19, 1.27], "O55": [-0.16, -0.96, 2.5], "O124": [-0.64, 1.6, 2.1], "O121": [2.01, 0.8, 1.67], "O112": [0.22, -1.08, -2.58], "O194": [-1.11, 1.57, -2.14], "O219": [2.01, -1.82, 1.25], "O54": [-2.5, -0.59, -1.67], "O57": [0.37, 3.1, 0.21], "O118": [2.8, 1.3, -0.79], "Si162": [-0.88, 2.91, 1.19], "O110": [-1.63, -2.9, -0.09], "Si136": [0.85, -2.18, 2.37], "O62": [-2.96, -1.82, -2.29], "Al52": [-4.21, -0.5, -1.09], "Al34": [-2.95, -1.2, -4.03]}}, "change of HSE06's formation energy in a cell of twice the area, eV": 0.01, "higher_forms_without_the_electronic_search": {"HSE06": [{"eV_higher": 0.08, "net_spin_moment_mu_B": 0, "new_bonds_angstrom": {"Al2–O110": 1.92, "Al2–O236": 1.83, "Al6–O62": 2.2, "Al18–O92": 2.2, "Al22–O54": 2.19, "Al52–O194": 2.14, "O194–O236": 1.47}, "broken_bonds_angstrom": {"Al2–O194": 2.81, "Al30–O194": 3.62}}], "r²SCAN": [{"eV_higher": 0.03, "net_spin_moment_mu_B": 0, "new_bonds_angstrom": {"Al2–O110": 1.92, "Al2–O236": 1.84, "Al6–O62": 2.19, "Al13–O236": 2.04, "Al18–O92": 2.22, "Al22–O54": 2.18, "Al52–O194": 2.15, "O194–O236": 1.51}, "broken_bonds_angstrom": {"Al2–O194": 2.84, "Al30–O194": 3.62}}, {"eV_higher": 0.11, "net_spin_moment_mu_B": 0, "new_bonds_angstrom": {"Al11–O121": 2.09, "Al11–O236": 2.13, "Al22–O236": 1.98, "Al32–O118": 1.96, "O54–O236": 1.49}}, {"eV_higher": 0.29, "net_spin_moment_mu_B": 0, "new_bonds_angstrom": {"Al11–O236": 1.83, "Al22–O236": 1.86, "Al32–O118": 1.91, "O118–O236": 1.49}, "broken_bonds_angstrom": {"Al22–O118": 2.58}}, {"eV_higher": 0.43, "net_spin_moment_mu_B": 0, "new_bonds_angstrom": {"Al2–O236": 1.97, "Al30–O236": 2.0, "O194–O236": 1.53}, "broken_bonds_angstrom": {"Al30–O194": 2.75}}]}}, {"charge": "−1", "formation_energy_eV": {"HSE06": 3.37, "HISS": 4.01, "r²SCAN": 2.13}, "in_HSE06": {"net_spin_moment_mu_B": 1, "atoms": [{"atom": "O236", "bonds_angstrom": {"Si156": 1.593, "Al2": 1.726}, "bond_angles_degrees": [165.3], "iao_charge": -0.85}, {"atom": "O54", "bonds_angstrom": {"Al22": 1.969, "Al11": 1.994, "Al2": 1.998}, "bond_angles_degrees": [86.3, 130.9, 142.6], "iao_charge": -0.51, "iao_charge_in_the_clean_stack": -0.92}, {"atom": "Al47", "bonds_angstrom": {"O129": 1.756, "O179": 1.793, "O205": 1.822, "O200": 1.872}, "bond_angles_degrees": [89.7, 94.2, 101.1, 101.6, 104.0, 156.4], "iao_charge": 1.37, "iao_charge_in_the_clean_stack": 1.35}, {"atom": "O116", "bonds_angstrom": {"Al52": 1.806, "Al9": 1.914, "Al8": 1.969}, "bond_angles_degrees": [89.7, 96.8, 116.1], "iao_charge": -0.88, "iao_charge_in_the_clean_stack": -0.86}, {"atom": "Si156", "bonds_angstrom": {"O236": 1.593, "O124": 1.596, "O166": 1.598, "O55": 1.598}, "bond_angles_degrees": [105.6, 106.9, 108.2, 108.3, 111.2, 116.3], "iao_charge": 1.82, "iao_charge_in_the_clean_stack": 1.82}], "new_bonds_angstrom": {"Al2–O236": 1.73, "Al11–O54": 1.99, "Al11–O121": 2.0, "Al22–O54": 1.97, "Al32–O118": 1.91, "Si156–O236": 1.59}, "broken_bonds_angstrom": {"Al47–O116": 2.37, "O54–Si156": 3.21}, "largest_move_of_a_host_atom_angstrom": {"within 5 Å": 1.5, "beyond": 0.51}, "hirshfeld_spins": {"O54": 0.69, "O236": 0.18}, "hyperfine_couplings_MHz": [{"atom": "O54", "isotope": "O-17", "isotropic": -61.1, "principal_values": [-303.1, 59.3, 60.6]}, {"atom": "O236", "isotope": "O-17", "isotropic": -46.7, "principal_values": [-116.8, -11.9, -11.4]}, {"atom": "O118", "isotope": "O-17", "isotropic": -16.4, "principal_values": [-34.3, -7.5, -7.4]}, {"atom": "Al22", "isotope": "Al-27", "isotropic": -18.8, "principal_values": [-19.9, -19.6, -16.9]}], "localised_orbitals": [{"eV": 3.58, "spin": "down", "filling": 0.0, "share_on_the_near_atoms": 0.89, "largest_shares": {"O54": 0.67, "O236": 0.18}}], "included_correction_for_periodic_images_eV": 0.09, "near_atoms_angstrom": {"O236": [-0.9, -0.12, 0.1], "O54": [0.98, 0.55, -0.86], "Al2": [-0.77, -0.05, -1.62], "Si156": [-0.99, 0.21, 1.65], "Al22": [2.6, -0.11, 0.03], "O55": [-0.08, -0.78, 2.51], "O124": [-0.63, 1.71, 2.07], "O219": [1.98, -1.59, 1.11], "O121": [2.14, 1.39, 1.13], "O112": [0.21, -1.09, -2.71], "O194": [-1.21, 1.57, -2.22], "Al11": [1.72, 2.38, -0.57], "Si136": [0.9, -2.01, 2.29], "O57": [0.37, 3.22, 0.16], "O166": [-2.52, -0.03, 2.06], "Si162": [-0.85, 3.02, 1.15], "O110": [-1.66, -2.93, 0.01], "O118": [3.19, 1.27, -1.12], "O129": [3.1, -1.5, -1.14], "Al52": [-3.9, -0.46, -1.11], "O179": [2.69, 0.03, -3.38], "Al47": [3.55, -1.45, -2.84], "O200": [2.33, -2.77, -3.34], "Al8": [5.01, 1.19, -1.0], "O116": [-5.49, -0.45, -1.97], "O205": [4.67, -1.31, -4.26], "Al9": [-5.49, 0.31, -3.73]}}, "change of HSE06's formation energy in a cell of twice the area, eV": 0.12, "higher_forms_without_the_electronic_search": {"r²SCAN": [{"eV_higher": 0.19, "net_spin_moment_mu_B": 1, "new_bonds_angstrom": {"Al11–O121": 1.97, "Al11–O236": 1.79, "Al30–O236": 1.87, "Al44–O60": 1.94}, "broken_bonds_angstrom": {"Al8–O77": 2.45, "Al11–O60": 3.06, "Al30–O194": 2.77}}, {"eV_higher": 0.6, "net_spin_moment_mu_B": 1, "new_bonds_angstrom": {"Al2–O236": 1.95, "Al11–O236": 1.89, "Al30–O236": 1.91}, "broken_bonds_angstrom": {"Al30–O194": 2.76}}]}}, {"charge": "−2", "formation_energy_eV": {"HSE06": 3.86, "HISS": 5.04, "r²SCAN": 1.84}, "in_HSE06": {"net_spin_moment_mu_B": 0, "atoms": [{"atom": "O236", "bonds_angstrom": {"Al11": 1.767, "Al13": 1.788, "Al30": 1.971}, "bond_angles_degrees": [87.4, 122.3, 130.6], "iao_charge": -0.91}, {"atom": "Al2", "bonds_angstrom": {"O54": 1.736, "O112": 1.76, "O194": 1.762, "O110": 1.831}, "bond_angles_degrees": [101.9, 103.8, 107.4, 109.7, 112.3, 121.9], "iao_charge": 1.35, "iao_charge_in_the_clean_stack": 1.37}, {"atom": "O62", "bonds_angstrom": {"Al34": 1.747, "Al6": 1.825, "Al52": 1.846}, "bond_angles_degrees": [106.2, 114.9, 138.6], "iao_charge": -0.91, "iao_charge_in_the_clean_stack": -0.9}, {"atom": "Al5", "bonds_angstrom": {"O87": 1.763, "O79": 1.768, "O100": 1.845, "O89": 1.877}, "bond_angles_degrees": [96.8, 100.5, 104.5, 111.2, 114.9, 123.8], "iao_charge": 1.35, "iao_charge_in_the_clean_stack": 1.37}, {"atom": "O99", "bonds_angstrom": {"Al3": 1.726, "Al37": 1.727}, "bond_angles_degrees": [117.1], "iao_charge": -0.96, "iao_charge_in_the_clean_stack": -0.92}, {"atom": "Al8", "bonds_angstrom": {"O125": 1.811, "O207": 1.816, "O178": 1.834, "O116": 1.879, "O118": 1.935}, "iao_charge": 1.31, "iao_charge_in_the_clean_stack": 1.31}, {"atom": "O77", "bonds_angstrom": {"Si148": 1.593, "Al22": 1.701}, "bond_angles_degrees": [135.3], "iao_charge": -0.95, "iao_charge_in_the_clean_stack": -0.9}, {"atom": "Al9", "bonds_angstrom": {"O71": 1.741, "O113": 1.785, "O116": 1.791, "O205": 1.813}, "bond_angles_degrees": [82.8, 98.5, 99.2, 111.8, 123.7, 141.7], "iao_charge": 1.32, "iao_charge_in_the_clean_stack": 1.31}], "new_bonds_angstrom": {"Al2–O110": 1.83, "Al5–O89": 1.88, "Al6–O62": 1.83, "Al11–O121": 1.92, "Al11–O236": 1.77, "Al13–O236": 1.79, "Al18–O92": 2.21, "Al30–O236": 1.97, "Al32–O118": 1.94, "Al33–O125": 1.9, "Al38–O218": 1.96, "Al44–O60": 1.85, "Al52–O194": 1.89}, "broken_bonds_angstrom": {"Al2–O62": 2.77, "Al5–O99": 2.61, "Al8–O77": 2.98, "Al9–O125": 2.58, "Al11–O60": 2.99, "Al13–O218": 3.22, "Al22–O219": 3.1, "Al30–O194": 3.72, "Al37–O197": 2.83, "Al47–O116": 2.73}, "largest_move_of_a_host_atom_angstrom": {"within 5 Å": 1.36, "beyond": 0.97}, "included_correction_for_periodic_images_eV": 0.32, "near_atoms_angstrom": {"O54": [0.02, -0.23, 0.27], "Al2": [-0.86, -0.86, -1.09], "Si156": [-0.59, 0.17, 1.71], "O194": [-1.89, 0.5, -1.52], "O236": [0.5, 2.19, -1.44], "O124": [-0.37, 1.7, 2.12], "O112": [0.19, -1.27, -2.44], "O166": [-2.19, 0.08, 1.68], "Al13": [-1.29, 2.16, -1.32], "O121": [2.26, 1.45, 1.0], "O55": [0.02, -0.87, 2.78], "O110": [-1.56, -2.48, -0.58], "Al22": [3.05, 0.19, -0.13], "O219": [1.9, -2.2, 1.47], "Al11": [1.72, 2.76, -0.29], "Si136": [0.62, -2.33, 2.41], "Si162": [-0.69, 3.13, 1.41], "O57": [0.68, 3.65, 0.8], "O118": [3.27, 1.54, -1.28], "Al52": [-3.71, 0.0, -1.42], "O62": [-3.25, -1.56, -2.3], "Al30": [0.28, 2.99, -3.23], "O178": [-4.02, 1.74, -1.01], "O77": [4.45, -0.08, 0.8], "Al6": [-3.39, -2.9, -1.07], "Al34": [-2.94, -1.37, -4.01], "Si148": [4.78, -0.11, 2.36], "O71": [-3.77, 0.18, -4.09], "Al8": [5.19, 1.81, -1.38], "O116": [5.46, 0.09, -2.09], "O207": [5.27, 2.97, 0.01], "O125": [4.85, 2.44, -3.05], "O205": [4.53, -1.4, -4.19], "Al9": [-5.49, 0.09, -3.88], "O113": [-5.5, 1.19, -5.28], "O89": [-4.2, 4.21, -8.22], "O87": [4.22, 5.38, -7.67], "Al3": [1.93, -4.07, -10.11], "O79": [-4.63, -4.18, -9.15], "Al5": [5.46, 5.32, -8.93], "O99": [3.45, -4.84, -10.36], "Al37": [3.41, 4.5, -10.84], "O100": [5.26, 4.43, -10.53]}}, "higher_forms_without_the_electronic_search": {"r²SCAN": [{"eV_higher": 0.39, "net_spin_moment_mu_B": 0, "new_bonds_angstrom": {"Al2–O236": 1.79, "Al5–O89": 1.87, "Al6–O62": 1.9, "Al11–O121": 1.98, "Al11–O236": 1.8, "Al18–O92": 2.13, "Al30–O236": 1.9, "Al32–O118": 2.0, "Al33–O125": 2.07, "Al44–O60": 1.89, "Al52–O194": 1.92}, "broken_bonds_angstrom": {"Al2–O62": 3.55, "Al5–O99": 2.66, "Al8–O125": 2.36, "Al11–O60": 2.91, "Al30–O194": 3.42, "Al37–O197": 2.82, "Al52–O116": 2.34}}, {"eV_higher": 0.64, "net_spin_moment_mu_B": 0, "new_bonds_angstrom": {"Al2–O236": 1.71, "Al5–O89": 1.87, "Al6–O62": 1.96, "Al11–O121": 1.97, "Al11–O236": 1.89, "Al18–O92": 2.08, "Al22–O236": 1.88, "Al32–O118": 1.87, "Al33–O125": 1.93, "Al52–O54": 1.93, "Al52–O194": 1.99}, "broken_bonds_angstrom": {"Al2–O62": 3.14, "Al5–O99": 2.64, "Al6–O86": 2.38, "Al8–O125": 2.77, "Al30–O194": 3.34, "Al37–O197": 2.83, "Al52–O116": 3.13}}, {"eV_higher": 0.85, "net_spin_moment_mu_B": 0, "new_bonds_angstrom": {"Al2–O236": 1.71, "Al6–O62": 1.93, "Al11–O54": 1.88, "Al11–O121": 1.89, "Al13–O178": 1.84, "Al22–O54": 1.81, "Al32–O118": 1.88, "Al33–O125": 1.89, "Si156–O236": 1.6}, "broken_bonds_angstrom": {"Al2–O62": 3.42, "Al4–O178": 2.86, "Al6–O86": 2.63, "Al8–O77": 3.26, "Al9–O125": 2.8, "Al22–O219": 2.44, "Al47–O116": 2.45, "O54–Si156": 3.35}}, {"eV_higher": 0.9, "net_spin_moment_mu_B": 0, "new_bonds_angstrom": {"Al2–O236": 1.72, "Al6–O62": 1.93, "Al11–O121": 1.89, "Al11–O236": 1.88, "Al13–O178": 1.84, "Al22–O236": 1.81, "Al32–O118": 1.88, "Al33–O125": 1.89}, "broken_bonds_angstrom": {"Al2–O62": 3.42, "Al4–O178": 2.86, "Al6–O86": 2.63, "Al8–O77": 3.26, "Al9–O125": 2.8, "Al22–O219": 2.44, "Al47–O116": 2.45}}, {"eV_higher": 1.6, "net_spin_moment_mu_B": 0, "new_bonds_angstrom": {"Al11–O236": 1.75, "Al13–O236": 1.96, "Al18–O92": 2.19, "Al30–O236": 1.77, "Al35–O59": 2.22, "Al36–O96": 2.04, "Al44–O60": 1.9}, "broken_bonds_angstrom": {"Al11–O60": 2.87, "Al30–O194": 3.23}}]}}], "to_add_to_HSE06's_formation_energies_eV": {"with O from amorphous Al₂O₃ that is in equilibrium with the element Al": 5.0}, "charges_tried_and_not_held": {"HSE06": {"+1": "the charge or a change of bonds went elsewhere in the stack"}, "r²SCAN": {"+1": "a hole lay in the stack's own filled states, wholly or in part"}}, "agreement_of_the_functionals": {"formation_energies_of_one_sign": "3 of 3"}, "run_times": ["r²SCAN relaxation in our DFT code (235 atoms): 40 s on 16 vCPUs (AMD EPYC).", "search of the defect's forms with the learned potential PET-MAD, 2 runs (236 atoms): 284 to 390 s each on 16 vCPUs (AMD EPYC, Intel Xeon).", "r²SCAN single point with a search for lower states in our DFT code (235 atoms): 67 s on 16 vCPUs (AMD EPYC).", "r²SCAN rough single points on the proposed forms in our DFT code, 8 runs (236 atoms): 91 to 148 s each on 16 vCPUs (AMD EPYC 9755, Intel Xeon Platinum 8488C).", "r²SCAN relaxation in our DFT code, 31 runs (235 to 236 atoms): 10 to 25 s each on one H100.", "relaxations with a learned potential, and not DFT, 6 runs (236 atoms): 10 to 34 s each on one shared H100.", "r²SCAN single point with a search for lower states in our DFT code, 6 runs (236 atoms): 10 to 11 s each on one H100.", "HSE06 relaxation in our DFT code, 2 runs (235 to 470 atoms): 16 to 18 s each on one H200.", "HSE06 single point with a search for lower states in our DFT code (235 atoms): 25 s on one H200.", "HSE06 relaxation in our DFT code, 9 runs (236 to 471 atoms): 13 to 70 s each on one H100.", "HSE06 single point with a search for lower states in our DFT code, 4 runs (236 atoms): 25 to 30 s each on one H100.", "HISS single point with a search for lower states in our DFT code, 3 runs (236 atoms): 38 to 41 s each on one H100.", "HISS single point with a search for lower states in our DFT code (235 atoms): 36 s on one H200.", "TASK single point with a search for lower states in our DFT code, 3 runs (236 atoms): 10 to 11 s each on one H100.", "TASK single point with a search for lower states in our DFT code (235 atoms): 71 s on 16 vCPUs (AMD EPYC)."]}